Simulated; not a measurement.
{"formula": "MnSb3(PO4)6", "space_group": "P1", "property": "effective masses", "method": {"name": "r²SCAN+U without spin–orbit coupling or phonons, as the bare bands' conductivity masses, averaged over each edge's carriers at 300 K", "program": "The DFT code and BoltzTraP2 26.3.1"}, "notes": ["A carrier's mass is the harmonic mean over directions.", "The distance to the next band is the least at one k-point, among the states within 0.1 eV of the edge.", "A density-of-states mass is that of one band with both spins which would hold as many carriers.", "The moments are held in their order, which a real crystal may have lost at 300 K. Another order, even of nearly the same energy, can halve or double a heavy mass.", "Values are capped at 50 mₑ. A heavier mass is only rough, and the interpolation's noise can make it far too light.", "These masses can depend strongly on the U, and with the same U two codes differed by a quarter in one of our tests. Real carriers in such a crystal may hop as small polarons, which are left out.", "Coordinates of k are in the reciprocal axes of the conventional cell.", "The remaining notes are on the crystal's structure and ground state.", "In our tests on oxides, the gap in r²SCAN with a U missed measured ones by 0.5 eV on average, and was about as often too wide as too narrow.", "r²SCAN+U can choose the wrong magnetic order, or give one to a crystal that really has none.", "With a U, an order of the d orbitals can distort a crystal far more than it really does."], "caution": "Some of these results are doubtful; see the notes after them.", "structure": {"cell": {"a": 8.253, "b": 8.299, "c": 8.8, "alpha": 62.09, "beta": 89.97, "gamma": 60.62}, "sites": [["Mn", "1a", 0, 0, 0], ["Sb", "1a", 0.2098, 0.5802, 0.6294], ["Sb", "1a", 0.4932, 0.0098, 0.4859], ["Sb", "1a", 0.7017, 0.5938, 0.1119], ["P", "1a", 0.0991, 0.0843, 0.2974], ["P", "1a", 0.3153, 0.0802, 0.8133], ["P", "1a", 0.386, 0.5055, 0.3069], ["P", "1a", 0.5989, 0.514, 0.8068], ["P", "1a", 0.8166, 0.8005, 0.3028], ["P", "1a", 0.8922, 0.7933, 0.813], ["O", "1a", 0.0935, 0.672, 0.7904], ["O", "1a", 0.1304, 0.0386, 0.1496], ["O", "1a", 0.1377, 0.885, 0.4779], ["O", "1a", 0.1757, 0.0106, 0.8551], ["O", "1a", 0.195, 0.6576, 0.1671], ["O", "1a", 0.2357, 0.3023, 0.7931], ["O", "1a", 0.2398, 0.147, 0.3253], ["O", "1a", 0.3453, 0.1109, 0.6306], ["O", "1a", 0.3734, 0.479, 0.4925], ["O", "1a", 0.4565, 0.448, 0.7944], ["O", "1a", 0.4884, 0.2739, 0.3373], ["O", "1a", 0.5164, 0.917, 0.9602], ["O", "1a", 0.5233, 0.7293, 0.6225], ["O", "1a", 0.5355, 0.5711, 0.2669], ["O", "1a", 0.559, 0.5715, 0.954], ["O", "1a", 0.6146, 0.9125, 0.3289], ["O", "1a", 0.7393, 0.904, 0.637], ["O", "1a", 0.8039, 0.3441, 0.8451], ["O", "1a", 0.8349, 0.6287, 0.2656], ["O", "1a", 0.836, 0.9745, 0.1562], ["O", "1a", 0.8671, 0.9613, 0.8509], ["O", "1a", 0.8787, 0.6087, 0.9656], ["O", "1a", 0.8901, 0.2734, 0.2588], ["O", "1a", 0.9721, 0.6595, 0.4864]], "relaxed_in": "r²SCAN+U (U = 1.7 eV on Mn)", "starting_structure": "a calculated one from the Materials Project"}, "values": {"electron_mass_mₑ": 24, "electron_masses_by_direction_mₑ": {"along c": 10, "along a": 39, "normal to the ac plane": "over 50"}, "electron_density_of_states_mass_mₑ": 9.2, "effective_density_of_conduction_states_at_300_K_per_cm3": 7e+20, "conduction_bottom_at": "zone-boundary point k = (0.5, 0, −0.5)", "distance_to_the_next_conduction_band_of_its_spin_eV": 0.94, "distance_to_the_conduction_bottom_of_the_other_spin_eV": 1.01, "hole_mass_mₑ": "over 50", "hole_masses_by_direction_mₑ": {"at 23° from [1−11]": "over 50", "at 11° from [111]": "over 50", "at 14° from [10−1]": "over 50"}, "hole_density_of_states_mass_mₑ": 15, "effective_density_of_valence_states_at_300_K_per_cm3": 1.4e+21, "valence_top_at": "Γ", "distance_to_the_next_valence_band_of_its_spin_eV": 1.2, "distance_to_the_valence_top_of_the_other_spin_eV": 1.21}, "ground_state": {"method": "r²SCAN+U", "program": "dft", "energy_above_hull_meV_per_atom": 0, "magnetic_order": "ferromagnetic", "kind_of_order_is_decided_in_this_method": false}, "notes_on_the_results": {"notes": ["Electrons, whose edge lies at the zone-boundary point k = (0.5, 0, −0.5): 10.2 mₑ along c, 38.6 along a and 7300 normal to the ac plane, with a harmonic mean of 24.1. Their density-of-states mass, that of one band with both spins which would hold as many carriers as all their valleys do, is 9.16 mₑ. At the edge's own wavevector, the next band of its spin lies 1.68 eV higher. Among the states within 0.1 eV of the edge, that vertical distance falls to about 0.94 eV. The other spin's edge lies about 1.01 eV higher.", "The valence band comes within 0.02 eV of its top at the zone-boundary point k = (0.5, 0, −0.5) too.", "Holes, whose edge lies at Γ: 89 mₑ at 23° from [1−11], 420 at 11° from [111] and 780 at 14° from [10−1], with a harmonic mean of 200. Their band comes within 0.02 eV of that edge at the zone-boundary point k = (0.5, 0, −0.5), where the gap counts as direct. Their density-of-states mass, that of one band with both spins which would hold as many carriers as all their valleys do, is 14.9 mₑ. At the edge's own wavevector, the next band of its spin lies 1.26 eV lower. Among the states within 0.1 eV of the edge, that vertical distance falls to about 1.20 eV. The other spin's edge lies about 1.21 eV lower.", "The gap of these bands, 1.49 eV, is well under HSE06's, 3.17, but HSE06 can overstate the gaps of such compounds, so either may be the nearer.", "The remaining notes are on the crystal's structure and ground state.", "The crystal's relaxation began in space group R3 with 34 atoms in the primitive cell, and didn't keep that symmetry.", "The magnetic order is undecided, since the lowest states are too close to rank with confidence. The spins lie 8.3 Å or more apart and hardly couple, so they would be paramagnetic at all but the lowest temperatures."], "on_the_method": {"known_error": "We have no test on magnets or on bands as narrow as its electrons' and holes', whose masses depend strongly on the functional and the U, and whose real carriers often hop as small polarons."}}, "run_times": {"this_property": ["r²SCAN+U single point with band energies, 5 runs (34 atoms, 120 k-points, spin-polarised): from 77 s (bands at 1 k-point) to 4.2 min (bands at 320 k-points) on 16 vCPUs (AMD EPYC), summing to 13 min.", "BoltzTraP2, band interpolation and Boltzmann transport (34 atoms, 2 bands, 70 irreducible k-points): 2 s on 4 vCPUs (Intel Xeon).", "Together these used 3.6 vCPU-hours."]}}